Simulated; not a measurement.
{"defect": "interstitial H", "place": "2.4 Å into the amorphous Al₂O₃ from interface 2, the C face, (000-1), of 4H-SiC under Al₂O₃", "stack": "Al₂O₃ on 4H-SiC(0001)", "series": ["interstitial H in a stack of Al₂O₃ on 4H-SiC(0001), by its depth at interface 2, the C face, (000-1), of 4H-SiC under Al₂O₃"], "model": "The clean cell has 285 atoms and is 11.1 × 11.1 Å in the plane. It repeats 12 Å of 4H-SiC and 12 Å of amorphous Al₂O₃, with no vacuum. The cell is a periodic stack of 12 Å of 4H-SiC(0001), at its own r²SCAN lattice in the plane, and 12 Å of amorphous Al₂O₃, of about 3.1 g/cm³. The channel's two faces have 13 Si–O, 7 C–Al, 6 C–O, 2 C–H and 2 Si–H bonds. The film has just enough oxygen to close every shell. The learned potentials NEP89 and PET-MAD melted the film and cooled it over about 90 ps, with restraints that kept the faces' chosen bonds, the layers and a small dipole, and kept it from crystallising. It was chosen from several such quenches for a clean gap and a weak field in the channel, in r²SCAN. r²SCAN made and undid 12 defects in it, to let it settle, and relaxed its atoms and its period. A real interface has many local structures, and this is only one model. The disorder of so small a cell leaves a built-in field of about 0.9 V/nm in the film, in HSE06, which shifts its levels with depth.", "method": "Plane-wave PAW DFT in our DFT code, with waves that fade out about a cutoff of 510 eV and end at 561, the one k-point (¼, ¼, ¼) and 0.01 eV of Gaussian smearing. The meta-GGA r²SCAN and the screened hybrid HSE06 each relaxed all the atoms, at a fixed lattice. The learned potential PET-MAD, which knows no charge, relaxed 70 starts near this site and proposed 32 forms. Rough neutral single points, and then the relaxed states' orbitals, suggested which charges could be stable with the Fermi level between about -1.6 and 3.4 eV on HSE06's scale below. No charge past ±4 was tried, nor past ±2 in a cell that differs from the clean one only by an O atom or an added H. r²SCAN relaxed the likeliest forms, and some that were built by rule, with the charge +1, 0 or −1. In each charge that it held, it also relaxed any new form among the lowest two that another learned potential found from those forms and 32 or more distortions. That search had two rounds, whose starts and forms are counted together, repeats included. The second had more and other distortions, and handed up to twice as many forms to r²SCAN. HSE06 relaxed the lowest of them and further starts, with the charge +1, 0 or −1. Each charge's lowest state was then solved again, in every functional, with a free spin and a search for lower electronic states. A charge counts only if it stays at the defect. Its periodic images are removed by this study's own solution of Komsa and Pasquarello's model, with a Gaussian charge and a fitted dipole between layers of calculated permittivity, lined up at the far atoms. As a check, HSE06 relaxed each state again in a cell of twice the area, without that search. A layer's band edges are calculated apart, in the same functional on a k-mesh, and lined up by the potential at its inner atoms. They are the bulk material's, and lack a thin layer's confinement, though a monolayer's are those of the lone sheet. A crystal's have r²SCAN's shift from spin–orbit coupling, which nothing else has, and a glass's lie in the tails of its bands. No energy has vibrations or temperature.", "known_errors": "Against 10 measured levels of dangling bonds at Si and SiC under SiO₂, HSE06 was 0.58 eV off on average (28% of the gap). That failed our check, as it did no better between like cases than predicting no change. On Si its +1/0 levels were on average 0.31 eV too low (28%), and its 0/−1 levels 0.13 eV too high (12%). On SiC those of a C adatom over a second-layer C, which may not be the measured centre, were 2.01 eV too high (62%). On the hollow site, which was tried afterwards, its +1/0 level was 0.43 eV too low (13%), and its 0/−1 level 0.92 eV too high (28%). Against 46 measured levels of main-group defects in bulk crystals, placed in the middle of such stacks' channels, HSE06 gave a value for 43, and was 0.13 eV off on average (7% of the gap). That missed our marks, but beat predicting no change between like cases. Against 24 measured levels of transition metals placed likewise, HSE06 was 0.18 eV off on average (13% of the gap). That passed our check. Against 9 measured levels in insulators, which are less surely assigned, HSE06 gave a value for 7, and was 0.54 eV off on average (8% of the insulator's calculated gap), mostly too low. That missed our marks, but beat predicting no change between like cases. Against 36 measured valence offsets at insulators, HSE06 was 0.73 eV off on average (36% of their size), mostly too low. That missed our marks, but beat predicting no change between like cases. HSE06's isotropic hyperfine couplings were a median of 22% from 9 measured ones. That missed our marks, but beat predicting no change between like cases. This stack's HSE06 barrier for holes from 4H-SiC into amorphous Al₂O₃, at its (0001) face, is 0.25 eV (14%) under one laboratory's measurement. This stack's HSE06 barrier for electrons from 4H-SiC into amorphous Al₂O₃, at its (0001) face, is 0.89 eV (57%) under one laboratory's measurement. A 4×4 k-mesh moved r²SCAN's formation energies of seven defects by up to 0.03 eV (about 1%) in a stack on Si that is 12 Å wide, and a Si vacancy's by 0.18 eV (about 5%) in one of 11 Å. The search for forms had one round unless the method says two, and it can miss a lower one, above all in a glass. After one round, a harder search put some charge over 0.1 eV lower in r²SCAN in 18 of 70 random defects, by 0.55 eV on average (19% of those formation energies) and up to 1.3. After two, a third round did so in 8 of 50 others, by 0.47 eV on average (23% of those formation energies) and up to 1.0. A state with fewer than two unpaired electrons had our DFT code's light search for lower electronic states, and its standard one lowered none of 180 such states. In 139 defects, VASP's r²SCAN levels on the same structures differed by 0.02 eV on average (0.8% of the first layer's HSE06 gap).", "notes": ["In charge +1 the atoms ended in different forms in HSE06 and r²SCAN, so part of their difference is one of structure.", "In HSE06's charge 0 the H is no atom or hydride, but still a proton on an anion, and each electron beyond charge +1 lies on the stack's own atoms beside it.", "The defect may have further levels in its own layer's wider gap, since a charge whose orbital lies in the bands of 4H-SiC can't be kept on it here.", "In charge +1 it lies 4.0 Å into the amorphous Al₂O₃ from interface 2, the C face, (000-1), of 4H-SiC under Al₂O₃.", "In charge −1 it lies 4.5 Å into the amorphous Al₂O₃ from interface 2, the C face, (000-1), of 4H-SiC under Al₂O₃.", "At a level outside the gap of 4H-SiC, one of the two charges would in time give its carrier to those bands. It stays at the defect here, since this thin cell's gap is wider or its own atoms hold it."], "conventions": "Edges, levels and orbitals count from each functional's own valence edge of 4H-SiC, where that layer comes nearest to the defect. A formation energy has the Fermi level there, and exchanges atoms with H₂ molecules. Atoms keep their numbers in the clean stack. The near atoms' places count from the defect's centre, with z across the layers. Each is at its periodic image nearest that, so a bond may cross the cell's edge. An IAO charge is an atom's charge in our DFT code's intrinsic atomic orbitals. A distortion includes any shift of whole layers against each other, which so small a cell can exaggerate.", "band_edges_eV": {"HSE06": {"4H-SiC": {"valence": 0.0, "conduction": 3.13}, "amorphous Al₂O₃": {"valence": -2.23, "conduction": 3.21}}, "HISS": {"4H-SiC": {"valence": 0.0, "conduction": 3.67}, "amorphous Al₂O₃": {"valence": -2.55, "conduction": 3.95}}, "TASK": {"4H-SiC": {"valence": 0.0, "conduction": 2.96}, "amorphous Al₂O₃": {"valence": -2.03, "conduction": 4.09}}, "r²SCAN": {"4H-SiC": {"valence": 0.0, "conduction": 2.6}, "amorphous Al₂O₃": {"valence": -1.8, "conduction": 2.58}}, "G₀W₀ from HSE06, in the bulk crystal, on HSE06's scale, with no like correction to the defect's levels": {"known_error": "G₀W₀'s edges aren't shown to be better than the hybrids'. It has no vertex terms or vibrations, its gap of Si is 1.41 eV, or 26% over the 1.12 measured at room temperature, and a start from r²SCAN made seven crystals' gaps 6 to 15% narrower.", "4H-SiC": {"valence": -0.68, "conduction": 3.01}}}, "lowest held charges as the Fermi level rises through the gap of 4H-SiC": {"HSE06": ["+1", "−1"], "HISS": ["+1", "−1"], "TASK": ["+1", "−1"], "r²SCAN": ["+1", "−1"]}, "charge_transition_levels": [{"charges": "+1/0", "eV": {"HSE06": 3.89, "HISS": 4.33, "TASK": 4.06, "r²SCAN": 3.51}, "against 4H-SiC": {"over the conduction edge": ["HSE06", "HISS", "TASK", "r²SCAN"]}, "in_HSE06": {"both_charges_can_be_the_lowest": false, "mass_weighted_distortion_angstrom_root_u": 14.3, "note": "The two charges differ in their bonds, so the distortion and any relaxation energy include that rebonding, which may have a barrier.", "from the edges of 4H-SiC, eV": {"over_valence": 3.89, "under_conduction": -0.76}, "from the edges of amorphous Al₂O₃, eV": {"over_valence": 6.12, "under_conduction": -0.68}, "at the fixed atoms of charge 0": {"vertical_level_eV": 0.98, "relaxation_energy_eV": 2.92}, "eV in a cell of twice the area": 3.79}}, {"charges": "+1/−1", "eV": {"HSE06": 1.79, "HISS": 2.16, "TASK": 1.2, "r²SCAN": 1.32}, "against 4H-SiC": {"in the gap": ["HSE06", "HISS", "TASK", "r²SCAN"]}, "in_HSE06": {"both_charges_can_be_the_lowest": true, "mass_weighted_distortion_angstrom_root_u": 16.5, "note": "The two charges differ in their bonds, so the distortion and any relaxation energy include that rebonding, which may have a barrier.", "from the edges of 4H-SiC, eV": {"over_valence": 1.79, "under_conduction": 1.35}, "from the edges of amorphous Al₂O₃, eV": {"over_valence": 4.01, "under_conduction": 1.43}, "eV in a cell of twice the area": 1.75}}, {"charges": "0/−1", "eV": {"HSE06": -0.32, "HISS": -0.01, "TASK": -1.66, "r²SCAN": -0.88}, "against 4H-SiC": {"under the valence edge": ["HSE06", "HISS", "TASK", "r²SCAN"]}, "in_HSE06": {"both_charges_can_be_the_lowest": false, "mass_weighted_distortion_angstrom_root_u": 12.6, "note": "The two charges differ in their bonds, so the distortion and any relaxation energy include that rebonding, which may have a barrier.", "from the edges of 4H-SiC, eV": {"over_valence": -0.32, "under_conduction": 3.46}, "from the edges of amorphous Al₂O₃, eV": {"over_valence": 1.9, "under_conduction": 3.54}, "eV in a cell of twice the area": -0.29}}], "U = E(q+1) + E(q−1) − 2E(q), in eV, by q": {"0": {"HSE06": -4.22, "HISS": -4.34, "TASK": -5.72, "r²SCAN": -4.39}}, "charge_states": [{"charge": "+1", "formation_energy_eV": {"HSE06": -1.46, "HISS": -1.83, "r²SCAN": -0.96}, "in_HSE06": {"net_spin_moment_mu_B": 0, "atoms": [{"atom": "H286", "bonds_angstrom": {"O262": 0.992}, "iao_charge": 0.36}, {"atom": "O187", "bonds_angstrom": {"Al253": 1.759, "Al231": 1.808, "Al208": 1.814}, "bond_angles_degrees": [113.7, 119.8, 123.1], "iao_charge": -0.89, "iao_charge_in_the_clean_stack": -0.9}, {"atom": "Al243", "bonds_angstrom": {"O285": 1.757, "O211": 1.815, "O194": 1.835, "O205": 1.855}, "bond_angles_degrees": [84.7, 93.8, 109.5, 110.8, 114.4, 132.3], "iao_charge": 1.38, "iao_charge_in_the_clean_stack": 1.38}, {"atom": "Al188", "bonds_angstrom": {"O235": 1.794, "O283": 1.796, "O247": 1.822, "O216": 1.837}, "bond_angles_degrees": [90.9, 98.4, 101.6, 104.8, 115.7, 145.9], "iao_charge": 1.35, "iao_charge_in_the_clean_stack": 1.3}, {"atom": "O219", "bonds_angstrom": {"Al231": 1.742, "Al267": 1.777}, "bond_angles_degrees": [120.8], "iao_charge": -0.93, "iao_charge_in_the_clean_stack": -0.88}, {"atom": "Al231", "bonds_angstrom": {"O219": 1.742, "O194": 1.76, "O187": 1.808, "O192": 1.838}, "bond_angles_degrees": [96.4, 97.4, 98.4, 107.9, 124.2, 135.7], "iao_charge": 1.36, "iao_charge_in_the_clean_stack": 1.33}, {"atom": "O262", "bonds_angstrom": {"H286": 0.992, "Al224": 1.837, "Al255": 1.875}, "bond_angles_degrees": [100.1, 103.1, 115.0], "iao_charge": -0.79, "iao_charge_in_the_clean_stack": -0.9}], "new_bonds_angstrom": {"O187–Al231": 1.81, "O205–Al243": 1.85, "O262–H286": 0.99}, "broken_bonds_angstrom": {"O187–Al243": 3.39, "Al188–O219": 2.94, "Al231–O262": 2.94}, "largest_move_of_a_host_atom_angstrom": {"within 5 Å": 1.35, "beyond": 0.49}, "included_correction_for_periodic_images_eV": 0.05, "near_atoms_angstrom": {"O206": [0.69, -0.13, 0.62], "Al270": [-0.63, -1.08, -0.18], "O282": [-1.61, 0.19, -0.7], "Al244": [0.72, 1.58, 1.26], "O220": [0.34, -1.46, -1.73], "O237": [-0.52, 2.32, 0.21], "O170": [-1.53, 0.02, 1.87], "Al207": [-2.01, 1.32, 0.8], "Al246": [1.83, -1.23, 1.35], "Al222": [-0.73, 2.45, -1.54], "O236": [-1.66, -2.49, 0.36], "O192": [0.47, 1.64, -2.56], "Al254": [0.63, -0.13, -3.07], "O198": [1.4, -2.85, 0.54], "O259": [2.23, 2.34, 0.72], "O190": [3.24, -0.64, 0.51], "Al224": [3.5, 1.14, 0.24], "O262": [3.16, 1.24, -1.56], "H286": [2.74, 2.13, -1.62], "O219": [2.19, 3.6, -1.9], "Al231": [1.54, 2.91, -3.36], "O247": [-0.82, 4.3, -1.71], "O235": [1.07, -4.48, -1.82], "Al188": [0.2, 5.34, -0.62], "O283": [-0.79, -5.38, 0.41], "O194": [2.16, 1.93, -4.68], "Al255": [4.87, 1.12, -2.33], "O216": [1.64, 5.4, 0.52], "O187": [0.92, 4.46, -4.06], "Al267": [3.77, 4.41, -1.91], "Al208": [1.84, -5.0, -3.44], "Al253": [-0.59, 4.47, -4.96], "O211": [0.16, 2.1, -6.43], "Al243": [1.97, 2.31, -6.46], "O205": [3.36, 1.11, -6.69], "O285": [2.5, 3.96, -6.77]}}, "change of HSE06's formation energy in a cell of twice the area, eV": 0.1, "higher_forms_without_the_electronic_search": {"HSE06": [{"eV_higher": 0.03, "net_spin_moment_mu_B": 0, "new_bonds_angstrom": {"O187–Al231": 1.85, "O205–Al243": 1.85, "O262–H286": 0.96}, "broken_bonds_angstrom": {"O187–Al243": 3.24, "Al231–O262": 2.63}}], "r²SCAN": [{"eV_higher": 0.03, "net_spin_moment_mu_B": 0, "new_bonds_angstrom": {"O187–Al231": 1.81, "O205–Al243": 1.86, "O262–H286": 1.0}, "broken_bonds_angstrom": {"O187–Al243": 3.38, "Al188–O219": 2.87, "Al231–O262": 2.92}}, {"eV_higher": 0.71, "net_spin_moment_mu_B": 0, "new_bonds_angstrom": {"O262–H286": 0.99}, "broken_bonds_angstrom": {"O227–Al249": 2.52}}, {"eV_higher": 1.12, "net_spin_moment_mu_B": 0, "new_bonds_angstrom": {"O206–H286": 0.98, "Al270–O276": 1.84}, "broken_bonds_angstrom": {"Al183–O276": 2.32, "O206–Al270": 3.21}}, {"eV_higher": 1.18, "net_spin_moment_mu_B": 0, "new_bonds_angstrom": {"O240–H286": 1.01}, "broken_bonds_angstrom": {"O227–Al249": 2.48, "O240–Al255": 2.39}}, {"eV_higher": 1.48, "net_spin_moment_mu_B": 0, "new_bonds_angstrom": {"O192–H286": 0.98, "Al231–O239": 1.87}, "broken_bonds_angstrom": {"O192–Al231": 2.48, "O239–Al255": 2.69}}]}}, {"charge": "0", "formation_energy_eV": {"HSE06": 2.43, "HISS": 2.5, "r²SCAN": 2.55}, "in_HSE06": {"net_spin_moment_mu_B": 1, "atoms": [{"atom": "H286", "bonds_angstrom": {"O206": 0.989}, "iao_charge": 0.39}, {"atom": "Al270", "bonds_angstrom": {"O282": 1.766, "O236": 1.808, "O220": 1.857, "O276": 1.928}, "bond_angles_degrees": [84.9, 86.1, 95.6, 105.6, 124.3, 144.7], "iao_charge": 1.1, "iao_charge_in_the_clean_stack": 1.33}, {"atom": "O206", "bonds_angstrom": {"H286": 0.989, "Al246": 1.775, "Al244": 1.811}, "bond_angles_degrees": [106.5, 121.3, 124.6], "iao_charge": -0.78, "iao_charge_in_the_clean_stack": -0.89}], "new_bonds_angstrom": {"O206–H286": 0.99, "Al270–O276": 1.93}, "broken_bonds_angstrom": {"O206–Al270": 3.2}, "largest_move_of_a_host_atom_angstrom": {"within 5 Å": 1.19, "beyond": 0.18}, "hirshfeld_spins": {"Al270": 0.26, "Al195": 0.2, "O220": 0.11, "O236": 0.07}, "hyperfine_couplings_MHz": [{"atom": "Al270", "isotope": "Al-27", "isotropic": 422.3, "principal_values": [402.5, 404.9, 459.6]}, {"atom": "Al195", "isotope": "Al-27", "isotropic": 239.2, "principal_values": [224.7, 225.3, 267.5]}, {"atom": "O220", "isotope": "O-17", "isotropic": -215.7, "principal_values": [-241.4, -204.0, -201.6]}, {"atom": "O236", "isotope": "O-17", "isotropic": -105.0, "principal_values": [-124.8, -95.4, -94.6]}], "localised_orbitals": [{"eV": 1.62, "spin": "up", "filling": 1.0, "share_on_the_near_atoms": 0.58, "largest_shares": {"Al270": 0.26, "Al195": 0.18, "O220": 0.12, "O236": 0.09}}], "included_correction_for_periodic_images_eV": 0.0, "near_atoms_angstrom": {"H286": [0.0, 0.0, 0.0], "O206": [0.83, 0.11, 0.52], "O282": [-1.51, -0.08, -0.59], "Al244": [0.74, 1.75, 1.29], "O237": [-0.54, 2.29, 0.16], "Al270": [-1.27, -1.78, -0.98], "O170": [-1.4, 0.05, 1.95], "Al207": [-1.94, 1.22, 0.83], "Al246": [1.74, -1.21, 1.28], "O220": [0.23, -1.52, -2.04], "O192": [0.57, 1.48, -2.42], "Al222": [-0.66, 2.45, -1.61], "O198": [1.35, -2.86, 0.59], "Al254": [0.62, -0.18, -3.18], "O190": [3.21, -0.64, 0.49], "O236": [-1.94, -2.7, 0.44], "O259": [2.27, 2.41, 0.73], "O276": [-3.08, -1.72, -1.62]}}, "change of HSE06's formation energy in a cell of twice the area, eV": 0.0, "higher_forms_without_the_electronic_search": {"r²SCAN": [{"eV_higher": 0.22, "net_spin_moment_mu_B": 1}]}}, {"charge": "−1", "formation_energy_eV": {"HSE06": 2.11, "HISS": 2.48, "r²SCAN": 1.67}, "in_HSE06": {"net_spin_moment_mu_B": 0, "atoms": [{"atom": "H286", "bonds_angstrom": {"Al183": 1.768, "Al270": 1.85}, "bond_angles_degrees": [100.9], "iao_charge": -0.28}, {"atom": "O178", "bonds_angstrom": {"Al207": 1.736, "Al249": 1.82, "Al251": 1.863}, "bond_angles_degrees": [95.7, 116.4, 147.2], "iao_charge": -0.91, "iao_charge_in_the_clean_stack": -0.9}, {"atom": "Al183", "bonds_angstrom": {"H286": 1.768, "O252": 1.828, "O282": 1.838, "O212": 1.844, "O276": 1.857}, "iao_charge": 1.26, "iao_charge_in_the_clean_stack": 1.34}], "new_bonds_angstrom": {"O170–Al244": 2.13, "Al176–O282": 2.09, "O178–Al251": 1.86, "Al183–H286": 1.77, "Al270–H286": 1.85}, "broken_bonds_angstrom": {"O178–Al183": 3.14}, "largest_move_of_a_host_atom_angstrom": {"within 5 Å": 1.09, "beyond": 0.44}, "included_correction_for_periodic_images_eV": 0.07, "near_atoms_angstrom": {"O206": [0.43, -0.31, 0.47], "Al270": [-0.89, -1.13, -0.5], "Al244": [0.44, 1.39, 1.31], "O237": [-0.75, 2.05, 0.13], "Al246": [1.65, -1.32, 1.23], "O170": [-1.33, 0.46, 2.04], "O220": [0.31, -1.74, -1.8], "O282": [-2.53, -0.25, -0.04], "H286": [-1.43, -0.44, -2.13], "O192": [0.43, 1.35, -2.41], "Al207": [-2.3, 1.39, 0.89], "Al222": [-0.79, 2.34, -1.61], "O259": [2.03, 2.2, 0.74], "O236": [-1.62, -2.62, 0.25], "Al254": [0.49, -0.38, -3.08], "O190": [3.1, -0.69, 0.45], "O198": [1.35, -3.03, 0.55], "O212": [-2.36, 1.71, -1.88], "Al183": [-3.1, 0.02, -1.77], "O276": [-3.41, -1.81, -1.72], "O178": [-3.98, 1.77, 0.69], "O252": [-4.48, 0.83, -2.65], "Al249": [-5.17, 0.51, 1.24], "Al251": [-5.26, 3.08, 0.32]}}, "change of HSE06's formation energy in a cell of twice the area, eV": 0.03, "higher_forms_without_the_electronic_search": {"r²SCAN": [{"eV_higher": 0.34, "net_spin_moment_mu_B": 0, "new_bonds_angstrom": {"O170–Al244": 2.12, "Al176–O282": 2.09, "O178–Al251": 1.86, "Al183–O220": 1.99, "Al195–H286": 1.57, "Al270–H286": 1.92}, "broken_bonds_angstrom": {"O178–Al183": 3.29, "Al195–O220": 3.72}}, {"eV_higher": 0.5, "net_spin_moment_mu_B": 0, "new_bonds_angstrom": {"Al188–H286": 1.69, "Al245–H286": 1.91}}, {"eV_higher": 0.85, "net_spin_moment_mu_B": 0, "new_bonds_angstrom": {"Al246–H286": 1.72, "Al270–H286": 1.62}}, {"eV_higher": 1.43, "net_spin_moment_mu_B": 0, "new_bonds_angstrom": {"Al222–O282": 2.2, "O237–Al263": 1.77, "Al244–H286": 1.62}, "broken_bonds_angstrom": {"O237–Al244": 3.58}}, {"eV_higher": 1.63, "net_spin_moment_mu_B": 0, "new_bonds_angstrom": {"O192–Al281": 1.82, "Al234–O242": 2.23, "Al254–H286": 1.6}, "broken_bonds_angstrom": {"O192–Al254": 2.81, "O238–Al281": 2.89}}, {"eV_higher": 1.92, "net_spin_moment_mu_B": 0, "new_bonds_angstrom": {"O192–Al281": 1.94, "Al222–H286": 1.65, "Al231–H286": 1.7}, "broken_bonds_angstrom": {"O238–Al281": 2.7}}, {"eV_higher": 2.06, "net_spin_moment_mu_B": 0, "new_bonds_angstrom": {"Al224–H286": 1.7, "Al244–H286": 1.65}}, {"eV_higher": 3.41, "net_spin_moment_mu_B": 0, "new_bonds_angstrom": {"O206–H286": 1.0, "Al270–O276": 2.02}, "broken_bonds_angstrom": {"O206–Al270": 3.17}}]}}], "agreement_of_the_functionals": {"formation_energies_of_one_sign": "3 of 3"}, "run_times": ["r²SCAN relaxation in our DFT code, 37 runs (285 to 286 atoms): 49 to 542 s each on 16 vCPUs (AMD EPYC, AMD EPYC 9755, Intel Xeon, Intel Xeon 6975P-C, Intel Xeon Platinum 8124M).", "search of the defect's forms with the learned potential PET-MAD, 2 runs (286 atoms): 711 to 915 s each on 16 vCPUs (AMD EPYC).", "r²SCAN single point with a search for lower states in our DFT code, 5 runs (285 to 286 atoms): 80 to 299 s each on 16 vCPUs (AMD EPYC, AMD EPYC 9755, Intel Xeon, Intel Xeon 6975P-C).", "r²SCAN rough single points on the proposed forms in our DFT code, 5 runs (286 atoms): 84 to 502 s each on 16 vCPUs (Intel Xeon, Intel Xeon 6975P-C).", "relaxations with a learned potential, and not DFT, 6 runs (286 atoms): 10 to 23 s each on one shared H100.", "HSE06 relaxation in our DFT code, 5 runs (285 to 286 atoms): 221 to 829 s each on 16 vCPUs (AMD EPYC, Intel Xeon 6975P-C).", "HSE06 single point with a search for lower states in our DFT code (285 atoms): 33 s on one H200.", "HSE06 single point with a search for lower states in our DFT code, 4 runs (286 atoms): 436 to 1,606 s each on 32 vCPUs (AMD EPYC, Intel Xeon).", "HISS single point with a search for lower states in our DFT code, 3 runs (286 atoms): 583 to 788 s each on 32 vCPUs (AMD EPYC).", "HISS single point with a search for lower states in our DFT code (285 atoms): 75 s on one H200.", "TASK single point with a search for lower states in our DFT code, 4 runs (285 to 286 atoms): 85 to 176 s each on 16 vCPUs (AMD EPYC, Intel Xeon).", "HSE06 relaxation in our DFT code, 2 runs (570 to 571 atoms): 29 to 84 s each on one H100.", "HSE06 relaxation in our DFT code, 2 runs (571 atoms): 1,035 s each on 32 vCPUs (Intel Xeon)."]}